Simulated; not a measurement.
{"formula": "BaCa6O(PO4)4", "space_group": "R-3m", "property": "Bader charges", "method": {"name": "r²SCAN, with Bader's analysis of the density", "program": "our DFT code", "known_error": "In our tests on over 100 crystals, our DFT code's and VASP's mean charges of an element differed by 0.01 e in the median, and by about 0.3 e at most, in perchlorates, where our DFT code's match a calculation with all the electrons."}, "notes": ["Sites are numbered by element in the order of the structure's list, and are given only where an element's atoms differ by 0.05 e or more.", "A Bader charge is not an oxidation state: in a salt it's usually smaller, and in an alloy it also counts how the atoms share the space.", "Our own script averages the atoms' charges, and gives any maximum of the density on a bond between two like atoms of a non-metal or metalloid to those atoms.", "The remaining notes are on the crystal's structure and ground state.", "A measured crystal that otherwise matches it is reported with a distortion to a lower symmetry, which the calculated one lacks.", "The gap in r²SCAN is typically 20 to 30% too narrow, by our tests."], "values": {"mean_charges_e": {"Ba": 1.71, "Ca": 1.63, "P": 3.87, "O": -1.59}, "charges_of_unlike_sites_e": {"O1": -1.51, "O2": -1.6, "O3": -1.59, "O4": -1.59, "O5": -1.59}, "mean_basin_volumes_Å3": {"Ba": 24.1, "Ca": 11.7, "P": 2.8, "O": 15.2}}, "structure": {"cell": {"a": 7.094, "c": 25.054}, "sites": [["Ba", "3a", 0, 0, 0], ["Ca", "18h", 0.1553, 0.8447, 0.4361], ["P", "6c", 0, 0, 0.1334], ["P", "6c", 0, 0, 0.317], ["O", "3b", 0, 0, 0.5], ["O", "6c", 0, 0, 0.1951], ["O", "6c", 0, 0, 0.3792], ["O", "18h", 0.1174, 0.8826, 0.7048], ["O", "18h", 0.1187, 0.8813, 0.1146]], "relaxed_in": "r²SCAN", "starting_structure": "a measured one from the Crystallography Open Database"}, "ground_state": {"method": "r²SCAN", "program": "our DFT code", "energy_above_hull_meV_per_atom": 0, "magnetic_order": "none"}, "notes_on_the_results": {"notes": ["The remaining notes are on the crystal's structure and ground state.", "The crystal's relaxation began in space group C2/m with 28 atoms in the primitive cell, and ended within 0.03 Å of the higher symmetry of space group R-3m."]}, "run_times": {"this_property": ["Our DFT code, r²SCAN single point with Bader charges (28 atoms, 108 k-points): 29 s on 16 vCPUs (AMD EPYC)."]}}